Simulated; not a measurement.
{"formula": "Mn2Fe21B6", "space_group": "Fm-3m", "property": "magnetic ground state among collinear orders", "method": {"name": "r²SCAN", "program": "dft", "known_error": "On metals of V to Ni other than oxides and halides in our tests, it told rightly whether a magnet has a net moment or is an antiferromagnet in 82 of 96, made strong magnets' net moments 14% too large on average, and gave moments to 13 of 22 that have no magnetic order. Its competing phases and elements may have used any of our builds. Put on one zero, their energies agreed within 0.13 meV per atom in nine of ten, but about one magnetic run in fifty ended in another state."}, "notes": ["The moments are spins alone, and a site's is that within a sphere whose radius is about 0.4 of its atom's shortest bond.", "A label such as Fe1 counts that element's sites, in the structure's order.", "Moments that are too large can reverse the polarisation's sign, as they do in iron.", "r²SCAN puts the magnetic metals Cr, Fe and Co too low in energy beside many of their compounds, so one that has been made can seem unstable, most of all where that element is among its competing phases.", "In our tests r²SCAN made most magnetic metals' net moments too large, a few by over half. A weak moment can be several times too large, and even a large one may not be real."], "caution": "Some of these results are doubtful; see the notes after them.", "values": {"magnetic_order": "ferrimagnetic", "kind_of_order_is_decided_in_this_method": false, "net_moment_μB_per_formula_unit": 42.16, "magnetisation_T": 1.61, "site_moments_μB": {"Mn": -3.81, "Fe1": 3.15, "Fe2": 2.19, "Fe3": 2.58, "B": -0.19}, "spin_polarisation_at_fermi_level_percent": -29, "list_of_orders": [{"order": "the ground state's order (spins opposed in none of the Fe3–Fe3 pairs at 2.36 Å, all of the Fe2–Mn pairs at 2.51 Å and none of the Fe1–Fe3 pairs at 2.61 Å)", "energy_meV_per_magnetic_atom": -8.2}, {"order": "spins opposed in none of the Fe3–Fe3 pairs at 2.36 Å, half of the Fe2–Mn pairs at 2.51 Å and none of the Fe1–Fe3 pairs at 2.61 Å", "energy_meV_per_magnetic_atom": -4.4}, {"order": "parallel spins", "energy_meV_per_magnetic_atom": 0}, {"order": "spins opposed in all of the Fe3–Fe3 pairs at 2.36 Å, all of the Fe2–Mn pairs at 2.51 Å and half of the Fe1–Fe3 pairs at 2.61 Å", "energy_meV_per_magnetic_atom": 183}]}, "structure": {"cell": {"a": 10.677}, "sites": [["Mn", "8c", 0.25, 0.25, 0.25], ["Fe", "4a", 0, 0, 0], ["Fe", "32f", 0.3841, 0.3841, 0.3841], ["Fe", "48h", 0, 0.1715, 0.1715], ["B", "24e", 0.2755, 0, 0]], "relaxed_in": "r²SCAN", "starting_structure": "a calculated one from the Alexandria database"}, "ground_state": {"method": "r²SCAN", "program": "dft", "energy_above_hull_meV_per_atom": 52}, "notes_on_the_results": {"notes": ["By their coarse meshes of k-points, the list's energies can be several meV off.", "The polarisation is averaged over about 0.1 eV, and is negative since it favours the minority spin.", "The magnetic order is undecided, since the lowest states are too close to rank with confidence. One of them has a net moment of 50.7 μB per formula unit, and the values are for another. Spins are parallel out to 2.37 Å, and opposed in all of the Fe2–Mn pairs at 2.48 Å and in none of the Fe1–Fe3 pairs at 2.59 Å.", "This is the lowest state found from 78 collinear starts. The list's distances and energies, per Mn or Fe atom, are from rougher runs with fewer k-points, on the structure relaxed from parallel spins. With the two compared states relaxed and with the full k-points, this state lies 10.8 meV per Mn or Fe atom below parallel spins. The list leaves out further states, from +26 up."]}}